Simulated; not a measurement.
{"title": "Dissociative adsorption, on Ir(111), with a quarter layer of O in fcc hollows (2×2): Pt(MeCp)Me₃ dissociates at a C–H bond of the ring's methyl", "sort": "dissociative adsorption", "process": "Steps of this sort occur in chemical vapour and atomic layer deposition. These molecules and this surface are one of many combinations that were calculated for comparison, and need not be a working process.", "equation": "Pt(MeCp)Me₃ → C₉H₁₅Pt* + H*", "notation": "A star marks what is bound to the surface. MeCp is methylcyclopentadienyl and Me is methyl.", "surface": "Ir(111), with a quarter layer of O in fcc hollows (2×2)", "molecules": ["Pt(MeCp)Me₃, trimethyl(methylcyclopentadienyl)platinum"], "series": [{"series": "on several surfaces: Pt(MeCp)Me₃ dissociates at a C–H bond of the ring's methyl", "what_changes": "the surface", "here": "Ir(111), with a quarter layer of O in fcc hollows (2×2)"}], "method": {"slab": "The slab was cut from the bulk crystal, with 4 atomic layers. The lowest 2 are held at the bulk's places. The cell has r²SCAN+rVV10's own lattice constants. For this record DFT relaxed all but the 32 held atoms of the slab's 68 (Ir₆₄O₄), in a periodic cell of 10.84 by 10.84 Å at 120° (1.02 nm²) that is 27.5 Å high.", "dft": "Plane-wave PAW DFT in our DFT code, with a cutoff of 570 eV (around which the plane waves fade out), a 3×3 mesh of k-points shifted from Γ by 0.5 and 0.5 of a step, Gaussian smearing of 0.2 eV and a dipole correction. Each gas is one molecule in a box, at the same cutoff. Structures were converged on r²SCAN+rVV10's own forces, to 0.03 eV/Å unless a doubt says otherwise, by our optimiser, in which a learned potential only chooses the next point. Each energy is then a single point with a search for lower electronic states, magnetic ones included. The values in rev-vdW-DF2 and RPBE are such single points on r²SCAN+rVV10's structures, and not those methods' own minima or saddles. RPBE has no dispersion term, so can put a state that dispersion binds, as it does a large adsorbed molecule, far too high.", "search": "Paths were searched with the potential PET-MAD (PET-MAD-S 1.6, learned from r²SCAN without spin), with D3(BJ) added. From 8 choices of reacting atoms it relaxed 224 poses with the bonds half made, tried to climb from 32 of them to saddles, and drove the bonds from 20 other starts, and found 46 paths, repeats included. The choices were of these sorts: with the molecule's H brought to an O atom bonded to three Ir, and its C to an Ir atom bonded to nine Ir; with the molecule's H brought to an O atom bonded to three Ir, and its C to an Ir atom bonded to nine Ir and one O; over one Ir atom; with the molecule's H brought to an Ir atom bonded to nine Ir and one O, and its C to an Ir atom bonded to nine Ir; with the molecule's H brought to an Ir atom bonded to nine Ir, and its C to an Ir atom bonded to nine Ir and one O; with the molecule's H brought to an Ir atom bonded to nine Ir and one O, and its C to an Ir atom bonded to nine Ir and one O. A second learned potential made 192 further searches for saddles and relaxed 200 poses of the adsorbed gas. 9 of the lowest paths were then tried in DFT. The record gives one that runs downhill from the gas if there is one, and otherwise the lowest, preferring those without side reactions. Each saddle has a negative curvature in DFT, and was followed down on both sides. A lower path, or another reaction altogether, may exist. Any barrier between the gas and the path's start wasn't searched for in DFT.", "zero_point_terms": "They are harmonic, from the vibrations of 6 atoms at and around the reacting bonds, with all the others held. Each is for r²SCAN+rVV10's own states, and needn't suit a method whose value is between others. None is given for a value whose free molecule isn't wholly among those atoms.", "warnings": "The optimiser's points go through the program's interface for dynamics, which can warn of a trajectory's energy whenever the search jumps to an unrelated structure. A real change of electronic state at a given structure shows against its single point, and is then listed as a doubt."}, "known_errors": ["This sort of step missed our check against measurements. Against 10 barriers from the gas to the dissociation of H₂, CH₄ and NH₃ on elemental metals, derived from experiments, r²SCAN+rVV10 was off by 0.34 eV on average (55% of their mean size), and too low in 9. Of 24 differences over 0.3 eV between those cases, r²SCAN+rVV10 had the right sign in 24, and was off by 0.26 eV (35%) on average. Most of the references are for a rigid face, where ours relaxes. That of H₂ on Ru is on the way in from the gas, where ours is a later saddle. No precursor was checked.", "In 97 random steps of this kind, searched with one potential, a second search with twice the tries found a path more than 0.1 eV lower, or one with no barrier, in 16, where barriers averaged 0.9 eV. Three slower ones hadn't ended, and neither search can find a mechanism that wasn't among its routes.", "On our structures, mostly of non-metals, VASP's single points repeated 133 of r²SCAN+rVV10's barriers to 0.008 eV on average (1% of their mean size), and 159 reaction energies to 0.012 eV (1%). A finer k-mesh moved such values by under 0.01 eV on average (under 1%), and by 0.17 eV at most.", "This covered face wasn't tested.", "Energies are electronic ones, extrapolated to no smearing, with no zero-point, thermal or entropy terms and no spin–orbit coupling. They hold for this slab and coverage, and the slab's size wasn't varied for this case."], "reacting_bonds": {"site_and_mechanism": "over one Ir atom", "bonds_to_break": ["H77–C72"], "pairs_that_the_search_drew_together": ["H77–Ir56", "C72–Ir56"]}, "outcome": "One saddle was found on the path.", "values": [{"quantity": "barrier", "definition": "The energy of the saddle less that of the adsorbed complex. The path itself starts 0.39 eV above the latter, and no barrier between those two was calculated.", "eV": {"r²SCAN+rVV10": 1.01, "rev-vdW-DF2": 0.99, "RPBE": 0.83}, "agreement": "The slab's 2 methods with dispersion span 0.02 eV, or 2% of r²SCAN+rVV10's value.", "zero_point_term_to_add_eV": {"r²SCAN+rVV10": -0.15}}, {"quantity": "saddle's energy from the gas", "definition": "The energy of the saddle less that of the reactants apart. It's negative where the saddle lies below the gas's level.", "eV": {"r²SCAN+rVV10": -0.44, "rev-vdW-DF2": -0.2, "RPBE": 1.09}, "agreement": "The slab's 2 methods with dispersion agree on the sign, and span 0.24 eV, or 55% of r²SCAN+rVV10's value. RPBE, without dispersion, has the opposite sign to r²SCAN+rVV10."}, {"quantity": "reverse barrier", "definition": "The energy of the saddle less that of the path's end.", "eV": {"r²SCAN+rVV10": 0.42, "rev-vdW-DF2": 0.38, "RPBE": 0.3}, "agreement": "The slab's 2 methods with dispersion span 0.04 eV, or 10% of r²SCAN+rVV10's value.", "zero_point_term_to_add_eV": {"r²SCAN+rVV10": -0.04}}, {"quantity": "largest rise", "definition": "Each method's own largest rise from one state to a later one, between the reactants and the products, among the states that it calculated. In r²SCAN+rVV10 it's from the adsorbed complex to the saddle.", "eV": {"r²SCAN+rVV10": 1.01, "rev-vdW-DF2": 0.99, "RPBE": 1.09}, "agreement": "The slab's 2 methods with dispersion span 0.02 eV, or 2% of r²SCAN+rVV10's value.", "zero_point_term_to_add_eV": {"r²SCAN+rVV10": -0.15}}, {"quantity": "adsorption energy", "definition": "The energy of the adsorbed complex less that of the reactants apart. It's negative where the gas binds, before it reacts. Only places near the reacting sites were searched.", "eV": {"r²SCAN+rVV10": -1.45, "rev-vdW-DF2": -1.2, "RPBE": 0.26}, "agreement": "The slab's 2 methods with dispersion agree on the sign, and span 0.25 eV, or 17% of r²SCAN+rVV10's value. RPBE, without dispersion, has the opposite sign to r²SCAN+rVV10."}, {"quantity": "reaction energy", "definition": "The energy of the path's end less that of the reactants apart. It's negative where the step releases energy. The product is the minimum in which this path ends, and may not be the lowest.", "eV": {"r²SCAN+rVV10": -0.86, "rev-vdW-DF2": -0.59, "RPBE": 0.79}, "agreement": "The slab's 2 methods with dispersion agree on the sign, and span 0.27 eV, or 31% of r²SCAN+rVV10's value. RPBE, without dispersion, has the opposite sign to r²SCAN+rVV10."}, {"quantity": "reaction energy to the lowest product found", "definition": "The same equation's energy, to the lowest product of a separate search over sites and conformers, which a learned potential proposed and DFT relaxed. No path to that product was calculated. This case's series take this value. Its route or site, before it relaxed: with the molecule's H brought to an Ir atom bonded to nine Ir and one O, and its C to an Ir atom bonded to nine Ir and one O. In it C72 is bonded to H79, H78, C71 and Ir51; H77 is bonded to Ir56. It's the lower of the two in r²SCAN+rVV10, but in RPBE the product of the plain reaction energy lies lower.", "eV": {"r²SCAN+rVV10": -1.42, "rev-vdW-DF2": -1.02, "RPBE": 0.83}, "agreement": "The slab's 2 methods with dispersion agree on the sign, and span 0.40 eV, or 28% of r²SCAN+rVV10's value. RPBE, without dispersion, has the opposite sign to r²SCAN+rVV10."}], "rate_constants": {"about": "log₁₀ of rates in s⁻¹ over one saddle at one site, by harmonic transition-state theory. Each takes its method's energies, and r²SCAN+rVV10's quantum vibrations of the atoms that the zero-point terms cover, with those under 50 cm⁻¹ raised to that. The spread is that of the methods with dispersion. It isn't the whole error, since tunnelling, other paths, anharmonic motion and the other atoms' entropy are left out. None is given where a barrier is too low for the theory, or from a molecule that the method binds by under 3kT. They haven't been checked against measurements, and aren't rates of growth or etching.", "tables": [{"of": "From the adsorbed complex over the saddle. The molecule can desorb instead, so this doesn't rank gases by how readily they react.", "rates": [{"celsius": 100, "log10_per_second": {"r²SCAN+rVV10": 0.9, "rev-vdW-DF2": 1.1, "RPBE": null}, "spread_in_decades": 0.2}, {"celsius": 200, "log10_per_second": {"r²SCAN+rVV10": 3.4, "rev-vdW-DF2": 3.6, "RPBE": null}, "spread_in_decades": 0.2}, {"celsius": 300, "log10_per_second": {"r²SCAN+rVV10": 5.0, "rev-vdW-DF2": 5.2, "RPBE": null}, "spread_in_decades": 0.2}, {"celsius": 400, "log10_per_second": {"r²SCAN+rVV10": 6.2, "rev-vdW-DF2": 6.3, "RPBE": null}, "spread_in_decades": 0.1}]}, {"of": "Backwards from the path's end over the saddle.", "rates": [{"celsius": 100, "log10_per_second": {"r²SCAN+rVV10": 7.8, "rev-vdW-DF2": 8.3, "RPBE": 9.4}, "spread_in_decades": 0.5}, {"celsius": 200, "log10_per_second": {"r²SCAN+rVV10": 9.0, "rev-vdW-DF2": 9.4, "RPBE": 10.2}, "spread_in_decades": 0.4}, {"celsius": 300, "log10_per_second": {"r²SCAN+rVV10": 9.8, "rev-vdW-DF2": 10.1, "RPBE": 10.8}, "spread_in_decades": 0.3}, {"celsius": 400, "log10_per_second": {"r²SCAN+rVV10": 10.3, "rev-vdW-DF2": 10.6, "RPBE": 11.2}, "spread_in_decades": 0.3}]}]}, "states": {"about": "All of these are r²SCAN+rVV10's, unless a key names another method. An atom's number is its place in the cell, and a bonded neighbour is any atom within about 1.3 times the sum of the covalent radii, which at a saddle can be a mere contact. Energies count from the surface before the step, with any arriving gas far away. An imaginary wavenumber is from DFT's curvature along a direction that the optimiser's model gave, so its size is a lower limit. Stiff vibrations are the harmonic ones above 1300 cm⁻¹, of the atoms around the reacting bonds alone. Where a molecule has no bound empty level, its LUMO is a state of its box. A d band's centre is taken from 10 eV below the Fermi level to 5 eV above. The dipole is the whole cell's, and is positive where its positive end is on top.", "in_order": [{"state": "the surface before the step", "is": "a minimum", "bonded_neighbours_Å": {"Ir56": "9 Ir at 2.68 to 2.71"}, "bader_charges_e": {"Ir56": -0.06}, "work_function_eV": 5.76, "d_band_centres_from_the_fermi_level_eV": {"Ir56": -2.35}, "dipole_e_Å": -0.08}, {"state": "the arriving gas", "is": "a molecule of PtC₉H₁₆", "lengths_Å": {"H77–C72": 1.09}, "stiff_vibrations_per_cm": [1330, 1405, 1480, 1483, 3030, 3089, 3114], "bonded_neighbours_Å": {"C72": "H77 1.09, H78 1.09, H79 1.09, C71 1.49", "H77": "C72 1.09"}, "bader_charges_e": {"C72": 0.06, "H77": 0.01}, "homo_lumo_gap_eV": {"r²SCAN+rVV10": 4.37}}, {"state": "the adsorbed complex", "is": "a minimum off the path, the lowest that was found with the gas whole, which may lie at another site", "energy_eV": -1.45, "lengths_Å": {"H77–C72": 1.1, "C75–Ir54": 2.26, "H82–Ir54": 2.54}, "stiff_vibrations_per_cm": [1335, 1399, 1470, 1481, 3014, 3076, 3114], "bonded_neighbours_Å": {"Ir54": "C75 2.26, 9 Ir at 2.72 to 2.77", "C72": "H79 1.09, H78 1.09, H77 1.10, C71 1.48", "C75": "H82 1.10, C74 1.47, C70 1.47, Ir54 2.26, Pt69 2.43", "H77": "C72 1.10", "H82": "C75 1.10"}, "bader_charges_e": {"Ir54": 0.04, "C72": 0.05, "C75": -0.17, "H77": 0.05, "H82": 0.08, "sum over the atoms from the gas": 0.36}, "work_function_eV": 4.14, "dipole_e_Å": 0.83, "other_bonds_since_the_reactants": "Ir54–C75 formed"}, {"state": "the path's start", "is": "a minimum", "energy_eV": -1.06, "lengths_Å": {"H77–C72": 1.14, "H77–Ir56": 2.07, "C72–Ir56": 3.21}}, {"state": "the saddle", "is": "a saddle", "energy_eV": -0.44, "lengths_Å": {"H77–C72": 1.57, "H77–Ir56": 1.64, "C72–Ir56": 2.36}, "imaginary_wavenumber_per_cm": 865, "stiff_vibrations_per_cm": [1340, 1455, 1944, 3067, 3144], "bonded_neighbours_Å": {"Ir56": "H77 1.64, C72 2.36, 9 Ir at 2.72 to 2.79", "C72": "H79 1.09, H78 1.09, C71 1.45, Ir56 2.36", "H77": "Ir56 1.64"}, "bader_charges_e": {"Ir56": 0.01, "C72": -0.09, "H77": 0.03, "sum over the atoms from the gas": 0.24}, "work_function_eV": 4.85, "dipole_e_Å": 0.44}, {"state": "the path's end", "is": "a minimum", "energy_eV": -0.86, "lengths_Å": {"H77–C72": 2.33, "H77–Ir56": 1.88, "C72–Ir56": 2.19}, "stiff_vibrations_per_cm": [1328, 1359, 1463, 3061, 3129], "bonded_neighbours_Å": {"Ir56": "H77 1.88, C72 2.19, 9 Ir at 2.69 to 2.85", "C72": "H79 1.09, H78 1.09, C71 1.45, Ir56 2.19", "H77": "Ir52 1.82, Ir51 1.85, Ir56 1.88"}, "bader_charges_e": {"Ir56": 0.09, "C72": -0.08, "H77": -0.12, "sum over the atoms from the gas": 0.04}, "work_function_eV": 4.91, "dipole_e_Å": 0.4, "other_bonds_since_the_reactants": "Ir51–H77 and Ir52–H77 formed"}]}, "structures": {"about": "Positions in Å of the reacting groups and the atoms that hold them, with the vacuum along +z. The slab is periodic in its plane, so two bonded atoms may be printed a cell apart. The minima and saddles are r²SCAN+rVV10's.", "the path's start": "Ir51 2.65 1.60 12.64; Ir52 1.35 3.83 12.63; Ir56 4.07 3.92 12.59; Pt69 4.09 7.05 17.98; C70 5.22 6.78 15.96; C71 4.07 5.91 15.92; C72 4.08 4.45 15.76; C73 2.92 6.77 15.97; C74 3.34 8.11 16.02; C75 4.78 8.12 16.01; H76 6.24 6.44 15.95; H77 4.05 4.19 14.64; H78 3.19 3.97 16.17; H79 4.98 3.98 16.13; H80 1.89 6.43 15.97; H81 2.71 8.98 16.05; H82 5.41 9.00 16.02; C83 5.59 6.40 19.21; H84 5.27 6.34 20.25; H85 6.43 7.10 19.14; H86 5.91 5.42 18.87; C87 2.79 6.06 19.23; H88 2.88 4.99 19.04; H89 1.77 6.40 19.01; H90 3.01 6.26 20.28; C91 3.87 8.61 19.30; H92 2.83 8.94 19.30; H93 4.15 8.32 20.31; H94 4.52 9.42 18.97", "the saddle": "Ir51 2.63 1.56 12.64; Ir52 1.32 3.83 12.64; Ir56 4.07 3.91 12.71; Pt69 3.81 5.46 18.00; C70 3.88 6.32 15.83; C71 3.50 4.93 15.75; C72 4.23 3.87 15.07; C73 2.23 4.82 16.40; C74 1.84 6.09 16.87; C75 2.87 7.03 16.51; H76 4.81 6.74 15.46; H77 3.20 3.38 13.99; H78 4.05 2.88 15.47; H79 5.30 4.05 15.00; H80 1.67 3.90 16.50; H81 0.92 6.32 17.38; H82 2.87 8.08 16.73; C83 5.83 5.44 18.37; H84 6.05 5.26 19.42; H85 6.25 6.39 18.06; H86 6.27 4.64 17.77; C87 3.69 3.79 19.19; H88 3.86 2.91 18.56; H89 2.70 3.74 19.63; H90 4.44 3.80 19.98; C91 3.70 6.54 19.75; H92 2.65 6.75 19.96; H93 4.13 5.99 20.58; H94 4.25 7.48 19.62", "the path's end": "Ir51 2.65 1.54 12.65; Ir52 1.31 3.86 12.64; Ir56 4.12 3.92 12.76; Pt69 3.79 5.22 17.93; C70 3.85 6.23 15.82; C71 3.59 4.82 15.62; C72 4.44 3.87 14.92; C73 2.32 4.56 16.24; C74 1.81 5.76 16.79; C75 2.77 6.80 16.53; H76 4.75 6.75 15.51; H77 2.66 3.11 13.62; H78 4.25 2.84 15.22; H79 5.50 4.10 15.04; H80 1.84 3.59 16.27; H81 0.87 5.88 17.29; H82 2.67 7.83 16.81; C83 5.80 5.30 18.35; H84 6.00 5.09 19.40; H85 6.16 6.30 18.11; H86 6.30 4.57 17.72; C87 3.76 3.47 19.01; H88 4.02 2.65 18.34; H89 2.76 3.32 19.41; H90 4.48 3.50 19.83; C91 3.58 6.20 19.73; H92 2.51 6.39 19.88; H93 3.96 5.61 20.55; H94 4.12 7.15 19.68"}, "run_times": ["search for the step's paths with the learned potential PET-MAD and D3(BJ) (94 atoms): 3,668 s on 16 vCPUs (AMD EPYC).", "first guesses at the step's saddles with the learned potential PET-MAD and D3(BJ) (94 atoms): 414 s on 16 vCPUs (AMD EPYC).", "searches for saddles and their ends with a learned potential, and not DFT, 3 runs (94 atoms): 13 to 98 s each on one shared H100.", "turning groups about their bonds, with no energies: 3 s on 4 vCPUs (AMD EPYC).", "relaxations with a learned potential, and not DFT, 2 runs (94 atoms): 25 to 73 s each on one shared H100.", "checks of the proposed structures with the learned potential PET-MAD and D3(BJ), 2 runs (94 atoms): 21 to 152 s each on 8 vCPUs (AMD EPYC).", "r²SCAN+rVV10 relaxation in our DFT code, with the learned potential PET-MAD choosing the steps, 9 runs (68 to 94 atoms): 105 to 2,085 s each on 16 vCPUs (AMD EPYC, Intel Xeon).", "r²SCAN+rVV10 single point in our DFT code, with a search for lower electronic states, 12 runs (68 to 94 atoms): 637 to 5,185 s each on 16 vCPUs (AMD EPYC, AMD EPYC 9755, Intel Xeon).", "r²SCAN+rVV10 relaxation of a molecule in our DFT code, with the learned potential PET-MAD choosing the steps (26 atoms): 58 s on 8 vCPUs (AMD EPYC).", "r²SCAN+rVV10 single point of a molecule in our DFT code, with a search for lower electronic states (26 atoms): 50 s on 8 vCPUs (AMD EPYC).", "r²SCAN+rVV10 search for saddles and their ends in our DFT code, with the learned potential PET-MAD choosing the steps (94 atoms): 8,137 s on 16 vCPUs (AMD EPYC 9R45).", "search for the lowest product with the learned potential PET-MAD and D3(BJ) (94 atoms): 630 s on 16 vCPUs (AMD EPYC).", "rev-vdW-DF2 single point in our DFT code, with a search for lower electronic states, 2 runs (68 to 94 atoms): 327 to 1,007 s each on 16 vCPUs (AMD EPYC, Intel Xeon).", "RPBE single point in our DFT code, with a search for lower electronic states, 2 runs (68 to 94 atoms): 289 to 1,353 s each on 16 vCPUs (AMD EPYC, Intel Xeon).", "rev-vdW-DF2 single point of a molecule in our DFT code, with a search for lower electronic states (26 atoms): 46 s on 8 vCPUs (AMD EPYC).", "RPBE single point of a molecule in our DFT code, with a search for lower electronic states (26 atoms): 22 s on 8 vCPUs (AMD EPYC).", "rev-vdW-DF2 single points on 3 structures in our DFT code, with a search for lower electronic states (94 atoms): 2,132 s on 16 vCPUs (Intel Xeon).", "RPBE single points on 3 structures in our DFT code, with a search for lower electronic states (94 atoms): 4,563 s on 16 vCPUs (Intel Xeon).", "r²SCAN+rVV10 force constants by finite differences in our DFT code, 4 runs (68 to 94 atoms): 182 to 4,735 s each on 16 vCPUs (AMD EPYC, Intel Xeon).", "r²SCAN+rVV10 force constants by finite differences in our DFT code (26 atoms): 561 s on 8 vCPUs (Intel Xeon)."]}